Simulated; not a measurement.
{"film": "amorphous Ga–Zn oxide (Ga:Zn = 1:5)", "defect": "one added H", "method": "Plane-wave PAW DFT in VASP 6.6.1, with the potentials In_d, Ga_d_GW, Zn, O and H, at 450 eV, in a periodic amorphous cell of about 72 metal atoms, made self-consistent at the one k-point (¼, ¼, ¼). Each run begins with a rough one in PBEsol, which in a charged cell gives a BRMIX warning, as it starts from neutral atoms. Every run is a single point at a structure that r²SCAN relaxed in our DFT code, in a cell that a learned potential had quenched. A defect's structure is a minimum from a search about one site. It needn't be the lowest there, nor its charge the stable one. The cell has one defect for about 100 O, and a uniform background cancels any charge. Its O are matched to the perfect film's by the least movement, which also names any vacant site, and a distance from the defect is from the nearest of that site and its H. r²SCAN and LAK are meta-GGAs, and HSE06 is a screened hybrid. A shift is a core electron's binding energy, as XPS sees it, less its element's mean in the perfect cell. An initial-state shift has no hole, and is that of the depth of r²SCAN's 1s level, for the metals too. A shift with the hole comes from the cost in total energy of taking an electron from one atom's O 1s, In 3d, Ga 2p or Zn 2p shell and out of the cell, while the valence electrons relax, without spin, and the atoms and the other core electrons are held. That cost less the 1s level's depth is set against its mean over eight O, or two atoms of that metal, drawn at random from the perfect cell, and the difference is added to the initial-state shift. A defect's cell is aligned with the perfect one on the levels of the half of the atoms that lie furthest from the defect. The atoms described are any hydroxyl's O, the nearest metal to any H on metal and, where electrons are trapped, the nearby metal or pair of metals whose spheres gain most s electrons in r²SCAN. Beside an H, those must also match the metals that hold the electrons in our DFT code. If that leaves no O or no metal, the most changed one is added, which is that within 4 Å whose 1s level the defect moves most, up or down. In, Ga and Zn count as bonded to O within 2.65, 2.35 and 2.5 Å, and to H within 2.45, 2.2 and 2.25, and H to O within 1.3.", "film's_making": "The film is modelled by 7 cubic, periodic and stoichiometric cells of 150 atoms, with no surface and no hydrogen of their own. A learned potential cooled each from a melt, at 30 K/ps from 1,900 to 700 K, at no pressure. Most compositions were cooled more slowly, but those like this one then tend to crystallise. 1 more of this film's cells was dropped for beginning to crystallise. r²SCAN relaxed the cells to zero pressure, though a cube keeps a shear stress of about 1 GPa, and aged them: it put a vacancy (neutral, and +2) or a proton at each O, or a hydride beside each metal atom, relaxed, undid that and relaxed again, and kept any form that was over 0.04 eV lower with no O–O or metal–metal bond. A wider search can still find lower ones. A sputtered or ALD film isn't made so, and its structure may differ.", "known_errors": "An initial-state shift can have the wrong sign beside a defect: in our first 450 or so defects, r²SCAN's hole added 0.4 to 1.0 eV at a hydroxyl, and took 0.3 to 1.0 eV from a metal with trapped electrons, 0.2 ± 0.1 from a hydride's metal and 0.1 ± 0.2 from an O beside a vacancy. Beside a charged defect that was alone, with no free carriers, the shifts would be roughly 0.2 eV higher for each positive charge and lower for each negative one, which can be 100% of them, and that isn't added. The few drawn atoms leave the zero of the shifts with a hole unsure by about 0.04 eV, or 8% of a shift of 0.5 eV. In five defects' cells, a cutoff of 600 eV or four k-points moved r²SCAN's shifts by at most 0.01 eV, or 2% of their mean size. Between gases, such shifts were within about 5% of those of PySCF with all electrons, though each metal had only two or three gases. No larger cell was tried, and no second code has repeated a film.", "lab_check": "Against hydroxyls' measured O 1s shifts in eight crystalline hydroxides and oxyhydroxides, r²SCAN's were 14% (0.16 eV) off on average, mostly too small, which passes our bar of 25%. LAK's and HSE06's were 12% off. In amorphous InGaZnO₄, ZnGa₂O₄ and ZnAl₂O₄, seven separations of O 1s from a metal's line, less the same in that metal's own oxide, were 92% (0.23 eV) off in r²SCAN, which misses that bar, though the sources themselves scatter by 0.1 to 0.3 eV. The shifts of metal–metal bonds in GaSe and InSe had the right sign and were 33% too small, but are too few for a test. No shift at a vacancy or a hydride was checked.", "series": "XPS shifts: added H atoms in amorphous Ga–Zn oxide (Ga:Zn = 1:5)", "cell": {"name": "cell 1, site 130", "atoms_with_no_defect": "Ga12 Zn60 O78", "side_Å": 12.43, "film's_density_g/cm³": 5.27}, "charge": "−1", "hydrogen_is": "a hydroxyl", "atoms_within_4_Å_of_the_defect_or_described_below,_by_their_numbers_in_this_cell,_xyz_in_Å": "H 150: 0.00 0.00 0.00; O 91: 0.24 0.76 0.63; O 138: -0.31 -1.35 -0.77; Zn 31: 0.13 -1.94 1.12; Ga 3: -0.51 2.18 -0.39; O 118: -1.77 1.20 -1.23; Zn 71: 2.25 0.01 1.17; Zn 63: -2.19 -0.90 -0.95; Zn 41: -0.58 0.76 2.48; O 130: -1.04 -1.13 2.40; O 89: 1.00 2.27 -1.42; Ga 6: 0.61 -1.98 -2.23; O 134: 2.97 -0.35 -0.67; Zn 43: 2.16 0.81 -2.06; O 116: 2.14 -1.94 1.40; O 79: 1.31 -0.57 -3.12; O 101: -3.22 -1.29 0.64; O 146: 2.83 1.71 1.74; O 137: 0.98 0.90 3.51; O 123: -2.44 1.31 2.57; Ga 7: -2.99 -0.51 2.36; O 72: -0.24 -3.76 0.92; O 133: -1.32 3.63 0.44; Zn 36: 3.21 -2.28 -0.32; Zn 56: -0.27 3.97 2.21; Ga 4: 1.55 2.55 2.87", "about_this_form": ["A wider search in r²SCAN has since found a lower form at this site and charge.", "Its H is bonded as at charge +1, and metals nearby trap the two further electrons. Except in Ga-rich films with no In, such forms nearly always lie over their site's form at +1 in HSE06, even with the Fermi level at the conduction edge.", "The film doesn't go back once this defect is undone, so its changes include a lasting rearrangement."], "atoms": [{"line": "O 1s of atom 91", "is": "a hydroxyl's O", "neighbours_(and_how_many_O_each_metal_has)": "Ga at 1.91 Å (4 O), Zn at 2.02 Å (4 O), Zn at 2.21 Å (4 O); H at 1.015 Å", "from_the_defect_Å": 1.01, "in_the_perfect_film": "Ga at 1.90 Å (4 O), Ga at 1.96 Å (4 O), Zn at 2.05 Å (4 O), Zn at 2.15 Å (4 O)", "moved_from_there_Å": 1.03, "initial-state_shift_in_r²SCAN_eV": 0.66, "of_which_the_change_from_the_perfect_film_eV": -0.11, "shift_with_the_hole_eV": {"r²SCAN": 1.15, "LAK": 1.24, "HSE06": 1.16}}, {"line": "Zn 2p of atom 56", "is": "a metal with a share of the trapped electrons", "neighbours": "O at 1.95, 1.98 and 2.08 Å; nearest metal Ga at 2.40 Å", "from_the_defect_Å": 4.55, "in_the_perfect_film": "O at 1.89, 1.89, 2.05 and 2.06 Å; nearest metal Zn at 2.72 Å", "moved_from_there_Å": 0.57, "s_electrons_gained_in_r²SCAN": 0.08, "initial-state_shift_in_r²SCAN_eV": 0.49, "of_which_the_change_from_the_perfect_film_eV": 0.36, "shift_with_the_hole_eV": {"r²SCAN": -0.11, "LAK": -0.17, "HSE06": -0.21}}, {"line": "Ga 2p of atom 4", "is": "a metal with a share of the trapped electrons", "neighbours": "O at 1.81, 1.87 and 1.90 Å; nearest metal Zn at 2.40 Å", "from_the_defect_Å": 4.15, "in_the_perfect_film": "O at 1.78, 1.81, 1.84 and 1.96 Å; nearest metal Zn at 2.68 Å", "moved_from_there_Å": 0.26, "s_electrons_gained_in_r²SCAN": 0.08, "initial-state_shift_in_r²SCAN_eV": -0.59, "of_which_the_change_from_the_perfect_film_eV": -1.13, "shift_with_the_hole_eV": {"r²SCAN": -1.02, "LAK": -1.06, "HSE06": -1.09}}], "other_atoms_within_4_Å": {"columns": "the atom (and its neighbours), its distance from the defect in Å, its initial-state shift in r²SCAN, and the change in that from the perfect film, in eV", "rows": ["O 138 (GaZn2) 1.59 -0.22 0.27", "Zn 31 (4 O) 2.25 -0.54 0.06", "Ga 3 (4 O) 2.28 0.22 -0.10", "O 118 (Ga2Zn) 2.47 -0.29 -0.30", "Zn 71 (4 O) 2.54 0.13 -0.67", "Zn 63 (5 O, was 4 O) 2.55 -0.34 -0.03", "Zn 41 (4 O) 2.66 -0.19 -0.21", "O 130 (GaZn3) 2.85 -0.57 -0.36", "O 89 (Ga2Zn) 2.86 -0.02 -0.04", "Ga 6 (4 O) 3.05 -0.07 0.23", "O 134 (Zn4) 3.06 -0.16 -0.14", "Zn 43 (4 O) 3.09 -0.27 0.11", "O 116 (Zn4) 3.21 -0.05 -0.01", "O 79 (GaZn2) 3.43 -0.35 0.14", "O 101 (GaZn3) 3.53 -0.28 -0.04", "O 146 (Ga2Zn, was Ga2Zn2) 3.73 -0.29 -1.43", "O 137 (GaZn2) 3.76 -0.61 -0.41", "O 123 (GaZn3) 3.78 0.10 -0.17", "Ga 7 (5 O) 3.84 -0.19 -0.07", "O 72 (GaZn2) 3.87 -0.82 0.04", "O 133 (GaZn3) 3.89 0.39 0.01", "Zn 36 (4 O) 3.95 -0.06 0.02"]}, "initial-state_shifts_in_r²SCAN_of_the_cell's_77_O_other_than_a_hydroxyl's": {"mean_change_from_the_perfect_film_of_the_13_within_4_Å_eV": -0.19, "greatest_eV": {"here": 0.68, "at_the_same_sites_in_the_perfect_film": 1.13}, "number_over_+0.8_eV": {"here": 0, "at_the_same_sites_in_the_perfect_film": 1}}, "rough_addition_to_the_shifts_beside_the_defect_if_it_were_alone,_with_no_background_or_free_carriers,_as_a_point_charge_in_the_film's_calculated_static_permittivity_eV": -0.25, "mean_seconds_for_one_hole_on_16_vCPUs,_with_the_last_two_starting_from_r²SCAN's_orbitals": {"the start in PBEsol": 134, "r²SCAN": 167, "LAK": 241, "HSE06": 1495}, "run_times": ["r²SCAN ground state, with core levels and field gradients, in VASP, 2 runs (150 to 151 atoms): 291 to 348 s each on 16 vCPUs (Intel Xeon).", "single points with a core hole in r²SCAN, then LAK, then HSE06, in VASP, 3 runs (151 atoms): 1,577 to 2,348 s each on 16 vCPUs (AMD EPYC, Intel Xeon).", "LAK ground state, with core levels and field gradients, in VASP (151 atoms): 493 s on 16 vCPUs (AMD EPYC).", "HSE06 ground state, with core levels and field gradients, in VASP (151 atoms): 2,984 s on 16 vCPUs (AMD EPYC)."]}